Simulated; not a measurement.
{"formula": "Y8InS4", "space_group": "I4/m", "property": "Bader charges", "method": {"name": "r²SCAN+rVV10, with Bader's analysis of the density", "program": "our DFT code", "known_error": "In our tests on over 100 crystals, our DFT code's and VASP's mean charges of an element differed by 0.01 e in the median, and by about 0.3 e at most, in perchlorates, where our DFT code's match a calculation with all the electrons."}, "notes": ["Sites are numbered by element in the order of the structure's list, and are given only where an element's atoms differ by 0.05 e or more.", "A Bader charge is not an oxidation state: in a salt it's usually smaller, and in an alloy it also counts how the atoms share the space.", "Our own script averages the atoms' charges, and gives any maximum of the density on a bond between two like atoms of a non-metal or metalloid to those atoms.", "Electrons between the atoms, as in an electride, count as an atom's unless the density has a maximum there."], "structure": {"cell": {"a": 13.032, "c": 3.862}, "sites": [["Y", "8h", 0.0459, 0.3421, 0], ["Y", "8h", 0.3359, 0.3731, 0], ["In", "2a", 0, 0, 0], ["S", "8h", 0.158, 0.6912, 0]], "relaxed_in": "r²SCAN+rVV10", "starting_structure": "a calculated one from the Alexandria database"}, "values": {"mean_charges_e": {"Y": 1.14, "In": -2.14, "S": -1.75}, "charges_of_unlike_sites_e": {"Y1": 1.06, "Y2": 1.23}, "mean_basin_volumes_Å3": {"Y": 22.2, "In": 46.2, "S": 26.0}}, "ground_state": {"method": "r²SCAN+rVV10", "program": "our DFT code", "energy_above_hull_meV_per_atom": 80, "magnetic_order": "none"}, "run_times": {"this_property": ["Our DFT code, r²SCAN+rVV10 single point with Bader charges (13 atoms, 324 k-points): 17 s on 16 vCPUs (AMD EPYC)."]}}